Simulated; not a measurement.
{"film": "amorphous Na₂Si₂O₅", "guest": "Ir", "charge": "0", "method": "Plane-wave PAW DFT in our DFT code, at Γ, in fixed periodic cells with one added atom of the guest. Many starts were proposed by a learned potential, and r²SCAN found every structure here, with a cutoff of 330 eV, coarse grids and a held total spin. Energies are single points at those structures, with a free spin and the program's search for lower electronic states, in r²SCAN, r²SCAN+rVV10 and PBEsol at 570 eV, and in HSE06 and DD-PBE0 at 510 eV. (The cutoffs are smooth, and the program's warnings quote their upper ends, 10% higher.) Another method may prefer another site, spin or path than r²SCAN's. DD-PBE0 is PBE0 with 1/ε∞ of exact exchange, here 0.44. A full shell with a wide gap was tested for a magnetic state only in r²SCAN. There is no spin–orbit coupling, and no thermal or zero-point term. A cell's highest filled and lowest empty Kohn–Sham levels are given where they lie at the guest, shifted for its images, which can put them outside the gap.", "cells": "The film is modelled by 6 periodic cells, with no surface, which were chosen from 8 for a low energy, a wide gap and few dangling bonds. First the learned potential PET-MAD-S 1.6 quenched them from the melt at a median rate of about 70 K/ps, with springs to keep hot anions from pairing. r²SCAN, in an earlier build of our DFT code, then aged each by keeping whichever of over 100 local disturbances lowered it, and r²SCAN+rVV10 relaxed it to zero stress. This record uses 2 of them.", "check_against_measurements": "This film and charge haven't been checked. In the method's main check, which it missed, singly charged ions' barriers in SiO₂ and As₂Se₃ were about a quarter too low. Six looser comparisons were from 56% too low to 31% too high, and four disputed or doubtful measurements were missed by factors of 2 to 9.", "known_errors": "Cells' barriers scatter by a median 21% of their mean. A missed chain leaves a barrier too high, and a missed site too low. Searched twice as hard from another seed, 11 barriers under 2.8 eV moved by a mean of 7% (37% at worst). Higher ones are usually too high: 11 moved by a mean of 12% (39% at worst), mostly downwards. The RPA, at r²SCAN's structures, differed from 113 full shells' barriers by a mean of 4%, and VASP's r²SCAN from 14 barriers by 1%. In cells four times as large, 9 barriers at charge +1 moved by a mean of 1.4%, and 3 other saddles weren't found again. Real films have rarer and deeper traps, and other defects, than a few small cells do.", "film_alone": {"atoms_in_a_cell": {"Na": 24, "O": 60, "Si": 24}, "density_g_per_cm3": 2.49, "r²SCAN_permittivity_at_Γ_as_a_median_of_three_cells": {"static": 5.92, "optical": 2.27}, "gap_at_Γ_eV": {"r²SCAN": 4.28, "r²SCAN+rVV10": 4.16, "PBEsol": 3.69, "HSE06": 5.36, "DD-PBE0": 8.0}}, "definitions": "A cell's barrier is the highest top on the lowest chain of hops found that takes the guest from its lowest site to a site at least 10 Å away, and counts from the lowest site. The search, in r²SCAN, pulled the guest from the low sites in many directions, ran elastic bands between some of them, converged the saddles that mattered, and relaxed to both sides of each. The other methods were run only at the first site and r²SCAN's one or two highest tops, so they can miss their own highest. It's that atom's own barrier, with no field and no other defect. The charge is the whole cell's, and the barrier has no correction for its images. The film's strain energy is that of its atoms as they stand, with the guest taken away, over the untouched film. Its lasting change compares the last site with the first, each emptied and relaxed. Two of the film's atoms count as bonded up to 0.33 Å over their covalent radii's sum, unless both are Si, Ge, B or P and they share two or more N, O or C neighbours. A bond is listed as broken or made only if their distance also changes by over 0.5 Å, and a metal's contacts with metals, Si or Ge aren't listed.", "this_charge's_mean_energy_over_the_stablest_at_mid-gap_eV": {"r²SCAN": 0.43, "HSE06": 1.29}, "mean_barrier_eV": {"r²SCAN": 2.64, "r²SCAN+rVV10": 2.64, "PBEsol": 2.61, "HSE06": 2.55, "DD-PBE0": 2.57}, "methods_spread_percent_of_r²SCAN's": 3, "methods_agree_on_the_cells'_order": true, "rates": {"about": "log₁₀ of the rate a second of such a move, from each method's mean barrier, with an assumed prefactor of 10¹³ a second, no field, and the film and the charge unchanged. An error of 0.2 eV is 1.5 powers of ten at 400 °C.", "100 °C": {"r²SCAN": -22.7, "r²SCAN+rVV10": -22.7, "PBEsol": -22.3, "HSE06": -21.4, "DD-PBE0": -21.7, "r²SCAN's_slowest_and_fastest_cells": [-23.6, -21.5]}, "400 °C": {"r²SCAN": -6.8, "r²SCAN+rVV10": -6.8, "PBEsol": -6.5, "HSE06": -6.1, "DD-PBE0": -6.2, "r²SCAN's_slowest_and_fastest_cells": [-7.3, -6.1]}}, "by_cell": {"cell 1": {"search": "10 paths that a learned potential proposed, 152 pulls (18 of them drawing together atoms of the film that had lost a bond) and 8 bands met 160 sites and 31 converged saddles, in 9,076 force calls, of which the last 3,711 gained little or nothing.", "barrier_eV": {"r²SCAN": 2.71, "r²SCAN+rVV10": 2.74, "PBEsol": 2.84, "HSE06": 2.64, "DD-PBE0": 2.61}, "r²SCAN": {"lowest_site": {"film's_bonds_changed": {"broken": {"Na–O": 11, "Si–O": 1}, "made": {"Na–O": 10}}, "neighbours_Å": "O 1.99, O 2.02, Si 2.27, O 2.32, Na 2.84", "guest's_Bader_charge_e": -0.17, "cell's_moment_μB": 1.0, "guest's_Hirshfeld_moment_μB": 0.84, "highest_filled_level": {"over_the_film's_valence_edge_eV": 2.03, "share_on_the_guest": 0.65}, "lowest_empty_level": {"over_the_film's_valence_edge_eV": 3.14, "share_on_the_guest": 0.76}, "film's_strain_energy_eV": 5.25, "atoms_within_3.6_Å_of_the_guest_xyz": "O -1.58 1.17 -0.31; O 1.49 -1.37 -0.08; Si -1.00 -0.73 1.90; O 1.27 1.20 -1.53; Na 1.11 1.28 2.28; Si -2.95 0.41 0.18; Na 1.00 -1.55 -2.41; O -2.65 -0.11 1.74; Si 2.87 -1.33 0.70; O -0.45 0.02 3.25; O -1.18 -2.32 2.11; Na 0.01 3.22 -0.96; O 3.21 0.16 1.25; O -1.68 -1.15 -2.84; O -3.30 -0.99 -0.71; Na -1.77 2.84 1.32"}, "highest_top": {"distance_from_the_lowest_site_Å": 2.0, "film's_bonds_changed_since_then": {"broken": {"Na–O": 11}, "made": {"Na–O": 7, "Si–O": 1}}, "neighbours_Å": "O 2.02, Si 2.29, O 2.31, O 2.42, Na 2.68, Na 2.72", "guest's_Bader_charge_e": -0.32, "cell's_moment_μB": 1.0, "guest's_Hirshfeld_moment_μB": 0.76, "highest_filled_level": {"over_the_film's_valence_edge_eV": 2.67, "share_on_the_guest": 0.77}, "lowest_empty_level": {"over_the_film's_valence_edge_eV": 4.23, "share_on_the_guest": 0.39}, "film's_strain_energy_eV": 2.13, "atoms_within_3.6_Å_of_the_guest_xyz": "O 1.07 -1.01 -1.38; Si -2.22 0.53 -0.24; O -2.07 -0.94 0.44; O -1.58 1.69 0.69; Na 0.42 2.58 -0.59; Na 0.55 -2.11 1.64; Na -0.28 0.16 -2.78; Si 2.56 -0.75 -0.87; O -2.26 1.05 -1.90; O 3.02 0.81 -0.73; O 2.78 -1.61 0.47; O 2.34 2.51 1.07"}, "hops": [{"top_eV": 2.5, "top_is": "the highest point of a pull or a band, as no saddle converged", "neighbours_at_the_top_Å": "O 1.96, O 2.23, Si 2.37, Si 2.43, O 2.60, Na 2.76", "next_site_eV": 0.57, "neighbours_there_Å": "O 1.99, O 2.00, Si 2.26, Na 3.43", "guest_moves_Å": 2.4, "film's_largest_move_Å": 2.2, "lesser_sites_passed": 7}, {"top_eV": 2.71, "neighbours_at_the_top_Å": "O 2.02, Si 2.29, O 2.31, O 2.42, Na 2.68, Na 2.72", "next_site_eV": 0.28, "neighbours_there_Å": "O 2.02, O 2.02, Na 2.81, Na 2.84", "guest_moves_Å": 3.2, "film's_largest_move_Å": 2.4, "lesser_sites_passed": 1}, {"top_eV": 2.63, "neighbours_at_the_top_Å": "O 2.04, O 2.42, Na 2.71, Na 2.89, Na 2.95, Na 3.22, Na 3.47", "next_site_eV": 0.89, "neighbours_there_Å": "O 1.99, O 1.99, Na 2.63, Na 3.09, Na 3.28", "guest_moves_Å": 3.0, "film's_largest_move_Å": 1.4, "lesser_sites_passed": 1}, {"top_eV": 2.29, "neighbours_at_the_top_Å": "O 2.00, O 2.60, O 2.65, Na 2.81, Na 2.84, Na 2.98", "next_site_eV": 0.85, "neighbours_there_Å": "O 1.97, O 2.05, Si 2.35, Na 3.01, Na 3.20, Na 3.27", "guest_moves_Å": 5.6, "film's_largest_move_Å": 1.7, "lesser_sites_passed": 11}, {"top_eV": 2.09, "neighbours_at_the_top_Å": "O 2.05, O 2.17, O 2.45, Na 2.97, Na 3.00, Na 3.26", "next_site_eV": 0.61, "neighbours_there_Å": "O 1.97, O 2.07, Si 2.24, O 2.45, Na 3.23, Na 3.50", "guest_moves_Å": 1.1, "film's_largest_move_Å": 1.3}, {"top_eV": 1.92, "neighbours_at_the_top_Å": "O 1.99, O 2.06, Si 2.57, Na 2.89, Na 3.30", "next_site_eV": 1.07, "neighbours_there_Å": "O 1.99, O 1.99, Na 2.72, Na 2.75", "guest_moves_Å": 2.1, "film's_largest_move_Å": 1.3}], "film's_bonds_changed_at_the_end": {"broken": {"Na–O": 14}, "made": {"Na–O": 15, "Si–O": 1}}, "lasting_change_in_the_film_eV": 0.0}}, "cell 2": {"search": "8 paths that a learned potential proposed, 198 pulls (10 of them drawing together atoms of the film that had lost a bond) and 7 bands met 193 sites and 41 converged saddles, in 11,860 force calls, of which the last 4,427 gained little or nothing.", "barrier_eV": {"r²SCAN": 2.56, "r²SCAN+rVV10": 2.55, "PBEsol": 2.37, "HSE06": 2.45, "DD-PBE0": 2.53}, "r²SCAN": {"lowest_site": {"film's_bonds_changed": {"broken": {"Na–O": 11, "Si–O": 2}, "made": {"Na–O": 9, "Si–O": 1}}, "neighbours_Å": "O 1.94, O 2.01, Si 2.28, Na 3.64", "guest's_Bader_charge_e": -0.17, "cell's_moment_μB": 1.0, "guest's_Hirshfeld_moment_μB": 0.84, "highest_filled_level": {"over_the_film's_valence_edge_eV": 1.37, "share_on_the_guest": 0.65}, "lowest_empty_level": {"over_the_film's_valence_edge_eV": 2.66, "share_on_the_guest": 0.76}, "film's_strain_energy_eV": 5.18, "atoms_within_3.6_Å_of_the_guest_xyz": "O -0.49 -1.16 1.48; O 0.41 0.86 -1.77; Si 0.13 1.45 1.76; O -0.45 -1.59 -2.39; Si -0.21 -0.06 -2.97; Na 0.53 2.97 -0.77; O 0.64 -3.08 -0.52; O -1.32 1.51 2.60; O 0.69 2.90 1.44; O 1.21 0.88 2.95; Si 0.08 -2.14 2.57; Na 2.74 0.60 -2.09; Na -2.65 -0.73 2.30; Si 0.79 -2.76 -2.17"}, "highest_top": {"distance_from_the_lowest_site_Å": 4.8, "film's_bonds_changed_since_then": {"broken": {"Na–O": 10, "Si–O": 1}, "made": {"Na–O": 7, "Si–O": 2}}, "neighbours_Å": "O 1.99, O 2.10, O 2.45, Na 2.62, Si 2.68, Na 2.89, Na 3.16", "guest's_Bader_charge_e": -0.15, "cell's_moment_μB": 1.0, "guest's_Hirshfeld_moment_μB": 0.82, "highest_filled_level": {"over_the_film's_valence_edge_eV": 1.77, "share_on_the_guest": 0.72}, "lowest_empty_level": {"over_the_film's_valence_edge_eV": 3.46, "share_on_the_guest": 0.71}, "film's_strain_energy_eV": 3.94, "atoms_within_3.6_Å_of_the_guest_xyz": "O 0.12 -1.97 0.27; O -1.05 1.80 -0.19; O 1.43 1.27 -1.52; Si 1.56 -1.80 1.00; Na -1.41 0.61 -2.13; Si 2.57 0.21 -0.73; Na -1.77 0.99 2.06; O 2.84 -1.15 0.24; Na 1.73 1.66 2.05; O 1.50 -1.21 2.53; Na -0.18 -2.56 -1.96; Si -0.62 3.16 0.57; O 1.03 3.26 0.30; Si 1.45 2.87 -1.24; O -3.38 -0.18 -1.21; O 3.32 1.35 0.33"}, "hops": [{"top_eV": 2.36, "neighbours_at_the_top_Å": "O 1.99, O 2.30, O 2.57, Na 2.61, Na 2.82, Na 3.04", "next_site_eV": 1.06, "neighbours_there_Å": "O 1.96, O 2.09, Si 2.24, O 2.45, Na 2.65", "guest_moves_Å": 1.9, "film's_largest_move_Å": 1.8, "lesser_sites_passed": 2}, {"top_eV": 2.21, "neighbours_at_the_top_Å": "O 2.03, O 2.26, Na 2.83, Na 2.89", "next_site_eV": 1.05, "neighbours_there_Å": "O 1.98, O 1.99, Si 2.29, Na 2.83, Na 3.11", "guest_moves_Å": 2.3, "film's_largest_move_Å": 1.5, "lesser_sites_passed": 1}, {"top_eV": 2.56, "neighbours_at_the_top_Å": "O 1.99, O 2.10, O 2.45, Na 2.62, Si 2.68, Na 2.89, Na 3.16", "next_site_eV": 0.34, "neighbours_there_Å": "O 1.99, O 2.01, Si 2.25, O 2.34, Na 2.94", "guest_moves_Å": 4.1, "film's_largest_move_Å": 1.8, "lesser_sites_passed": 3}, {"top_eV": 1.81, "neighbours_at_the_top_Å": "O 2.04, O 2.16, O 2.50, Si 2.52, Na 2.72, Na 2.79, Na 2.94", "next_site_eV": 0.48, "neighbours_there_Å": "O 1.94, O 2.00, Na 2.80, Na 2.82, Na 3.38", "guest_moves_Å": 2.4, "film's_largest_move_Å": 1.5, "lesser_sites_passed": 1}, {"top_eV": 2.33, "neighbours_at_the_top_Å": "O 2.01, Si 2.30, O 2.34, O 2.46, Na 2.72", "next_site_eV": 1.17, "neighbours_there_Å": "O 2.01, O 2.06, Na 2.79, Na 2.94, Na 3.17", "guest_moves_Å": 5.0, "film's_largest_move_Å": 2.1, "lesser_sites_passed": 5}, {"top_eV": 2.12, "neighbours_at_the_top_Å": "O 2.03, O 2.32, O 2.45, Si 2.59, Na 2.76, Na 2.80", "next_site_eV": 1.5, "neighbours_there_Å": "O 2.05, O 2.18, Si 2.40, O 2.49, Na 2.74, Na 2.94", "guest_moves_Å": 1.4, "film's_largest_move_Å": 1.9, "lesser_sites_passed": 1}], "film's_bonds_changed_at_the_end": {"broken": {"Na–O": 14, "Si–O": 1}, "made": {"Na–O": 13, "Si–O": 2}}, "lasting_change_in_the_film_eV": -0.14}}}, "run_times": ["further relaxations at one charge, in r²SCAN at the searches' cutoff, in our DFT code, 2 runs (109 atoms): 160 to 167 s each on one H100.", "a stretch of the search for hops, in r²SCAN at the searches' cutoff, in our DFT code, 4 runs (109 atoms): 236 to 1,583 s each on one H100.", "searches for saddles and their ends with a learned potential, and not DFT, 4 runs (109 atoms): 343 to 695 s each on one shared H100.", "saddles from proposed paths, in r²SCAN at the searches' cutoff, in our DFT code, 2 runs (109 atoms): 355 to 431 s each on one H100.", "a stretch of the search for hops, in r²SCAN, in our DFT code, with no result as it stopped with an error: 755 s on one H100.", "a stretch of the search for hops, in r²SCAN at the searches' cutoff, in our DFT code (109 atoms): 8,583 s on 16 vCPUs (Intel Xeon 6975P-C).", "bands that could complete a lower chain, in r²SCAN at the searches' cutoff, in our DFT code (109 atoms): 26 s on one H100.", "single points in r²SCAN, with the search for lower states, in our DFT code, 7 runs (108 to 109 atoms): 109 to 637 s each on 8 vCPUs (AMD EPYC, AMD EPYC 9755, Intel Xeon 6975P-C).", "single points in r²SCAN, then r²SCAN+rVV10, then PBEsol, with the search for lower states, in our DFT code, 6 runs (109 atoms): 155 to 326 s each on 8 vCPUs (AMD EPYC, AMD EPYC 9755, Intel Xeon 6975P-C).", "single points in HSE06, then DD-PBE0, with the search for lower states, in our DFT code, 6 runs (109 atoms): 30 to 72 s each on one H100.", "relaxations of the film with the guest taken out, in r²SCAN at the searches' cutoff, in our DFT code, 2 runs (108 atoms): 371 to 444 s each on 4 vCPUs (AMD EPYC 9755, Intel Xeon)."]}